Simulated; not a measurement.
{"formula": "MgAg3Ga6", "space_group": "Cmc2_1", "property": "plasma frequency and Fermi velocity", "method": {"name": "r²SCAN", "program": "The DFT code and BoltzTraP2 26.3.1", "known_error": "In our tests on 28 metals, its plasma frequencies missed the measured ones by 13% in the median and were mostly too high, most of all in the magnets Fe and FeSn, at 1.7 and 2.6 times the measured."}, "notes": ["BoltzTraP2 interpolated the bands from 1718 irreducible k-points. The sums over the Fermi surface are at 300 K, without spin–orbit coupling. The plasma frequency is Drude's, unscreened. All electrons are taken to have one mean free path λ, which isn't calculated. Correlations that make electrons heavier are left out."], "values": {"plasma_frequency_eV": 4.83, "rms_fermi_velocity_1e5_m_per_s": 7.26, "resistivity_times_mean_free_path_1e-16_ohm_m2": 16.2, "lowest_plasma_frequency_eV": 3.94, "highest_plasma_frequency_eV": 5.34, "resistivity_times_mean_free_path_along_best_axis_1e-16_ohm_m2": 13.6, "resistivity_times_mean_free_path_along_worst_axis_1e-16_ohm_m2": 22.5}, "structure": {"cell": {"a": 8.3, "b": 13.015, "c": 6.713}, "sites": [["Mg", "4a", 0, 0.1757, 0], ["Ag", "4a", 0, 0.3912, 0.0734], ["Ag", "8b", 0.1725, 0.122, 0.6486], ["Ga", "4a", 0, 0.0372, 0.325], ["Ga", "4a", 0, 0.2586, 0.4067], ["Ga", "8b", 0.1757, 0.4431, 0.4733], ["Ga", "8b", 0.2027, 0.3233, 0.7776]], "relaxed_in": "r²SCAN", "starting_structure": "a calculated one from the Alexandria database"}, "ground_state": {"method": "r²SCAN", "program": "dft", "energy_above_hull_meV_per_atom": 100, "magnetic_order": "none"}, "notes_on_the_results": {"notes": ["The plasma frequency is 5.34 eV along b, 5.09 along a and 3.94 along c, with a root mean square of 4.83. On their own k-mesh, these sums have 0.31 states per eV and atom at the Fermi level.", "The resistivity times λ is 13.6 × 10⁻¹⁶ Ω m² along b, 15.0 along a and 22.5 along c, with a harmonic mean of 16.2."]}, "run_times": {"this_property": ["r²SCAN single point with band energies, 10 runs (20 atoms, 120 k-points): from 41 s (bands at 47 k-points) to 5.8 min (bands at 859 k-points) on 16 vCPUs (Intel Xeon), summing to 31 min.", "BoltzTraP2, band interpolation and Boltzmann transport, 5 runs (20 atoms, 10 bands): from 5 s (47 irreducible k-points) to 20 s (1,718 irreducible k-points) on 4 vCPUs, summing to 47 s.", "Together these used 8.2 vCPU-hours."]}}